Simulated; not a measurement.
{"formula": "ScPtGa4", "space_group": "Cmcm", "property": "Bader charges", "method": {"name": "r²SCAN, with Bader's analysis of the density", "program": "our DFT code", "known_error": "In our tests on over 100 crystals, our DFT code's and VASP's mean charges of an element differed by 0.01 e in the median, and by about 0.3 e at most, in perchlorates, where our DFT code's match a calculation with all the electrons."}, "notes": ["Sites are numbered by element in the order of the structure's list, and are given only where an element's atoms differ by 0.05 e or more.", "A Bader charge is not an oxidation state: in a salt it's usually smaller, and in an alloy it also counts how the atoms share the space.", "Our own script averages the atoms' charges, and gives any maximum of the density on a bond between two like atoms of a non-metal or metalloid to those atoms.", "Electrons between the atoms, as in an electride, count as an atom's unless the density has a maximum there.", "The values leave out spin–orbit coupling."], "values": {"mean_charges_e": {"Sc": 1.56, "Pt": -1.64, "Ga": 0.02}, "charges_of_unlike_sites_e": {"Ga1": -0.28, "Ga2": -0.1, "Ga3": 0.23}, "mean_basin_volumes_Å3": {"Sc": 12.2, "Pt": 23.1, "Ga": 17.0}}, "structure": {"cell": {"a": 4.122, "b": 14.848, "c": 6.745}, "sites": [["Sc", "4c", 0, 0.3711, 0.25], ["Pt", "4c", 0, 0.7217, 0.25], ["Ga", "4a", 0, 0, 0], ["Ga", "4c", 0, 0.5545, 0.25], ["Ga", "8f", 0, 0.1749, 0.0463]], "relaxed_in": "r²SCAN", "starting_structure": "a calculated one from the Alexandria database"}, "ground_state": {"method": "r²SCAN", "program": "our DFT code", "energy_above_hull_meV_per_atom": 56, "magnetic_order": "none"}, "notes_on_the_results": {"notes": ["The remaining notes are on the crystal's structure and ground state.", "The crystal's relaxation began in space group P2_1/m with 12 atoms in the primitive cell, and ended within 0.03 Å of the higher symmetry of space group Cmcm."]}, "run_times": {"this_property": ["Our DFT code, r²SCAN single point with Bader charges (12 atoms, 480 k-points): 17 s on 16 vCPUs (AMD EPYC)."]}}